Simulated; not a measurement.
{"material": "a (001) superlattice of rock-salt MgO and CaO, with 1 and 1 planes of cations in turn, stress-free", "wanted": "its permittivity, soft modes and gap, as a capacitor's dielectric", "series": ["a (001) superlattice of rock-salt MgO and another oxide, with 1 and 1 planes of cations in turn, stress-free: that oxide changes", "a (hkl) superlattice of rock-salt MgO and CaO, with 1 and 1 planes of cations in turn, stress-free: the layers' plane changes", "a (001) superlattice of rock-salt MgO and CaO, stress-free: the number of planes of each changes"], "method": "Plane-wave PAW DFT in VASP 6.6.1 (a patched build, r10), at 0 K and without spin, in a neutral periodic cell, Mg₂Ca₂O₄. It has a cutoff of 600 eV, mostly the GW potentials, a correction for Pulay stress, and 27 k-points, moved a quarter of a step off Γ. The learned potential PET-MAD searched for distortions from 34 shaken starts, and PBEsol relaxed its lowest minimum. Each functional relaxed the atoms and the lattice itself, and went on downhill wherever a vibration at Γ was unstable, alone or with a strain, whose stiffness was taken from the learned potential. So only distortions with this cell's period were tried. Force constants are by central differences: along all 21 directions in PBEsol, and along the soft and polar ones (10 in r²SCAN+rVV10 and 10 in the LDA) in the others, with PBEsol's between the rest. Optical permittivities and Born charges are by perturbation theory, which VASP doesn't have for meta-GGAs. So each permittivity that is labelled r²SCAN+rVV10 has that functional's structure and forces, but PBEsol's optical part and Born charges on that structure. For fields of 1 MV/cm, the atoms are relaxed at fixed strain under the field's forces on their zero-field Born charges, with the symmetry that the field leaves. Gaps are on a finer mesh through Γ. A hybrid's is for the r²SCAN+rVV10 structure, as PBEsol's gap there plus the hybrid's change from it on a coarse mesh. The dielectric-dependent hybrid is PBE0 with its share of exact exchange set to 1 over PBEsol's mean optical permittivity there.", "definitions": "Permittivities are relative and at fixed strain, for one domain with classical ions at 0 K, and have no part from moving walls, hopping defects or carriers. a, b and c are the conventional axes of the ideal rock-salt structure, as this cell deforms them. Where it shears them, values along a, b and c are along the three perpendicular directions that lie nearest to them. A mean is a third of the trace. A numerical range is for every force constant being 0.1 eV/Å² stiffer or softer, and a permittivity is given as over a value where a direction that carries a dipole is too flat to resolve. The permittivity between two fields is the change in electric displacement over the change in field, each applied to the relaxed cell. An axis's soft mode is the lowest transverse vibration that gives at least a tenth of the ions' permittivity along it, or else the one that gives most. Where several give about a tenth, a slight change in the forces can change which that is. A negative frequency is an imaginary one. A polar distortion is one that allows a polarisation which the ions on their ideal sites wouldn't, and may be only a dopant's off-centring. Shifts are from the nearest ideal sites, less the anions' mean shift. Their polarisation has no part from the electrons, and includes that of the atoms that move around a dopant or vacancy, which isn't ferroelectricity. Space groups hold within 0.012 Å, and coordinations are Hoppe's effective ones. A cell's framework is the bonds of the cations on Mg's sites, up to 1.3 times each one's mean length. The cell counts as its phase while it keeps most of the ideal framework's bonds, gains few others, and keeps roughly its shape, so it may be tilted, distorted, or rebuilt around a dopant.", "known_errors": ["Against measurements, where the first method is judged by marks that were set beforehand. In these checks alone, a cell with any polar distortion counts as having a 1/ε of 0, since none of the measured crystals is ferroelectric.", "1/ε of rock-salt oxides at room temperature, in r²SCAN+rVV10, PBEsol and the LDA: 4 values are off by a mean 20%, 32% and 29%, or with signs −18%, −32% and −27% (mark 20%). That passes.", "1/ε between undoped oxides or their axes, in r²SCAN+rVV10, PBEsol and the LDA: 20 changes are off by 23%, 24% and 26% of their mean size (mark 50%); the sign is right in 20, 20 and 20 of 20 (mark 80%). That passes. Scored again afterwards, with each polar cell's own permittivity: 20 changes are off by 24%, 26% and 26% of their mean size; the sign is right in 20, 19 and 20 of 20.", "The permittivity in a field has no check against measurements for such oxides.", "Undoped oxides' soft modes at room temperature, in r²SCAN+rVV10, PBEsol and the LDA: 11 values are off by a mean 17%, 27% and 15%, or with signs −14%, −27% and −9% (mark 15%). That misses.", "Undoped oxides' lattice constants at room temperature, in r²SCAN+rVV10, PBEsol and the LDA: 12 values are off by a mean 0.2%, 0.3% and 1.2%, or with signs −0.2%, −0.3% and −1.2% (mark 0.5%). That passes.", "Undoped oxides' optical permittivity, which for the first method is PBEsol's on its structure, in r²SCAN+rVV10, PBEsol and the LDA: 7 values are off by a mean 15%, 16% and 15%, or with signs 15%, 16% and 15% (mark 10%). That misses.", "Undoped oxides' gaps, mostly optical ones, in HSE06, the dielectric-dependent hybrid, r²SCAN+rVV10, PBEsol and the LDA: 18 values are off by a mean 8%, 6%, 29%, 42% and 40%, or with signs −2.6%, 3.0%, −29%, −42% and −40% (mark 10%); 11 changes are off by 38%, 20%, 38%, 48% and 43% of their mean size (mark 50%); the sign is right in 10, 11, 10, 9 and 10 of 11 (mark 80%). That passes.", "No superlattice has a check against measurements.", "Measured films of about Mg₁₃Be₃O₁₆ have a permittivity of 18 (Lee and others), nearly twice MgO's, which this method misses: r²SCAN+rVV10 gives about 9.6, against MgO's 9.5.", "A finer k-mesh moved a soft mode's force constant by up to 0.1 eV/Å² in rutile, anatase and SrTiO₃, which is about 3% of a permittivity of 100, and 30% of one of 1,000. Equivalent axes can differ by as much. Four cases were repeated whole on finer meshes, which moved their gaps by under 1%.", "In the first 63 repeats in Quantum ESPRESSO, with other potentials, PBEsol's 1/ε differed by a median 3%. Soft crystals differed more: KTaO₃'s permittivity was about 330 here and 2,500 there, and BaO's 109 and 75.", "The learned potential slightly favours polar forms. Of the first 135 cells that were searched again from another seed, two ended lower, by 1 and 4 meV per formula unit. "], "static_permittivity_normal_to_the_layers": {"r²SCAN+rVV10": 51.3, "PBEsol": 44.0, "LDA": 36.6}, "static_permittivity_along_a_b_c": {"r²SCAN+rVV10": [36.8, 36.8, 51.3], "PBEsol": [34.2, 34.2, 44.0], "LDA": [29.1, 29.1, 36.6]}, "mean_static_permittivity": {"r²SCAN+rVV10": 41.6, "PBEsol": 37.5, "LDA": 31.6}, "optical_permittivity_along_a_b_c": {"PBEsol on the r²SCAN+rVV10 structure": [3.71, 3.71, 3.68], "PBEsol": [3.72, 3.72, 3.68], "LDA": [3.68, 3.68, 3.64]}, "normal to the layers": {"static_permittivity's_numerical_range": {"r²SCAN+rVV10": [46.6, 57.2], "PBEsol": [40.7, 48.0], "LDA": [34.4, 39.1]}, "permittivity_between_fields_of_±1_MV_per_cm": {"r²SCAN+rVV10": 46.6, "PBEsol": 41.7, "LDA": 35.5}, "polarisation_gained_in_each_field_uC_per_cm2": {"r²SCAN+rVV10": [4.03, 4.03], "PBEsol": [3.6, 3.6], "LDA": [3.06, 3.06]}, "energy_stored_in_each_field_J_per_cm3": {"r²SCAN+rVV10": [1.9, 1.9], "PBEsol": [1.75, 1.75], "LDA": [1.5, 1.5]}}, "soft_mode_along_a_b_c_per_cm": {"r²SCAN+rVV10": [131, 131, 112], "PBEsol": [138, 138, 123], "LDA": [153, 153, 138]}, "its_share_of_the_ions'_permittivity": {"r²SCAN+rVV10": [0.93, 0.93, 0.96], "PBEsol": [0.92, 0.92, 0.95], "LDA": [0.91, 0.91, 0.95]}, "the_cell's_lowest_and_highest_optical_vibration_per_cm": {"PBEsol": [116, 500]}, "gap_eV": {"r²SCAN+rVV10": 4.11, "PBEsol": 3.28, "LDA": 3.53, "HSE06": 4.99, "dielectric-dependent hybrid": 5.93}, "dielectric-dependent_hybrid's_share_of_exact_exchange": 0.27, "space_group": {"r²SCAN+rVV10": "P4/mmm", "PBEsol": "P4/mmm", "LDA": "P4/mmm"}, "a_b_c_A": {"r²SCAN+rVV10": [4.541, 4.541, 4.534], "PBEsol": [4.542, 4.542, 4.536], "LDA": [4.49, 4.49, 4.485]}, "angles_deg": {"r²SCAN+rVV10": [90.0, 90.0, 90.0], "PBEsol": [90.0, 90.0, 90.0], "LDA": [90.0, 90.0, 90.0]}, "volume_per_formula_unit_A3": {"r²SCAN+rVV10": 23.38, "PBEsol": 23.4, "LDA": 22.6}, "mean_polar_shift_of_Mg_along_a_b_c_A": {"r²SCAN+rVV10": [0.0, 0.0, 0.0], "PBEsol": [0.0, 0.0, 0.0], "LDA": [0.0, 0.0, 0.0]}, "what_explains_them_in_r²SCAN+rVV10": {"by_element": {"Mg": {"mean_bond_A": 2.269, "shortest_bond_A": 2.267, "coordination": 6.0, "largest_shift_A": 0.0, "mean_PBEsol_born_charge_along_a_b_c_e": [2.08, 2.08, 2.14]}, "Ca": {"mean_bond_A": 2.269, "shortest_bond_A": 2.267, "coordination": 6.0, "largest_shift_A": 0.0, "mean_PBEsol_born_charge_along_a_b_c_e": [2.36, 2.36, 2.27]}, "O": {"largest_shift_A": 0.0, "mean_PBEsol_born_charge_along_a_b_c_e": [-2.22, -2.22, -2.21]}}, "framework's_bonds": {"ideal": 24, "lost": 0, "new": 0}, "valence_edge": {"over_the_mean_potential_at_the_oxygen_cores_eV": 121.4, "elements'_shares": {"O": 0.97}}, "conduction_edge": {"over_the_mean_potential_at_the_oxygen_cores_eV": 125.51, "elements'_shares": {"Mg": 0.44, "O": 0.37, "Ca": 0.18}}}, "changes": {"from": "rock-salt MgO, stress-free", "1000 over the mean static permittivity": {"r²SCAN+rVV10": -81.7, "PBEsol": -72.4, "LDA": -74.6, "methods_agree_on_the_sign": "yes"}, "the gap, in eV": {"r²SCAN+rVV10": -1.64, "PBEsol": -1.37, "LDA": -1.51, "HSE06": -1.67, "dielectric-dependent hybrid": -2.18, "methods_agree_on_the_sign": "yes"}}, "r²SCAN+rVV10_structure": {"cell_A": [[4.541, 0.0, 0.0], [0.0, 4.541, 0.0], [0.0, 0.0, 4.534]], "fractional_positions": {"Mg": "0.0000 0.0000 0.0000; 0.5000 0.5000 0.0000", "Ca": "0.0000 0.5000 0.5000; 0.5000 0.0000 0.5000", "O": "0.5000 0.5000 0.5000; 0.5000 0.0000 0.0000; 0.0000 0.5000 0.0000; 0.0000 0.0000 0.5000"}}, "run_times": ["a search with the learned potential PET-MAD, 3 runs (8 to 16 atoms): 26 to 43 s each on 16 vCPUs (AMD EPYC).", "PBEsol relaxation in VASP, 6 runs (8 to 16 atoms): 20 to 160 s each on 16 vCPUs (AMD EPYC, Intel Xeon).", "PBEsol forces on displaced atoms in VASP, 3 runs (8 to 16 atoms): 81 to 248 s each on 16 vCPUs (AMD EPYC).", "r²SCAN+rVV10 relaxation in VASP, 3 runs (8 to 16 atoms): 199 to 951 s each on 16 vCPUs (AMD EPYC).", "PBEsol permittivity and Born charges by perturbation theory in VASP, 4 runs (8 to 16 atoms): 63 to 528 s each on 16 vCPUs (AMD EPYC, Intel Xeon).", "r²SCAN+rVV10 forces on displaced atoms in VASP, 3 runs (8 to 16 atoms): 340 to 694 s each on 16 vCPUs (AMD EPYC).", "r²SCAN+rVV10 relaxation under constant forces in VASP (8 atoms): 170 s on 16 vCPUs (Intel Xeon).", "r²SCAN+rVV10 levels on a fine mesh in VASP (8 atoms): 116 s on 16 vCPUs (AMD EPYC).", "PBEsol relaxation under constant forces in VASP (8 atoms): 42 s on 16 vCPUs (AMD EPYC).", "PBEsol levels on a fine mesh in VASP, 4 runs (8 to 16 atoms): 38 to 185 s each on 16 vCPUs (AMD EPYC, Intel Xeon).", "LDA relaxation in VASP, 3 runs (8 to 16 atoms): 26 to 184 s each on 16 vCPUs (AMD EPYC, Intel Xeon).", "LDA forces on displaced atoms in VASP, 3 runs (8 to 16 atoms): 42 to 131 s each on 16 vCPUs (AMD EPYC).", "LDA permittivity and Born charges by perturbation theory in VASP (8 atoms): 69 s on 16 vCPUs (AMD EPYC).", "LDA relaxation under constant forces in VASP (8 atoms): 34 s on 16 vCPUs (Intel Xeon).", "LDA levels on a fine mesh in VASP (8 atoms): 64 s on 16 vCPUs (AMD EPYC).", "HSE06 single point in VASP, 3 runs (8 to 16 atoms): 128 to 238 s each on 32 vCPUs (AMD EPYC, Intel Xeon).", "dielectric-dependent hybrid single point in VASP (8 atoms): 67 s on 32 vCPUs (AMD EPYC)."]}